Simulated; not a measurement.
{"formula": "La4Co2Cu", "space_group": "Cmcm", "property": "plasma frequency and Fermi velocity", "method": {"name": "r²SCAN", "program": "The DFT code and BoltzTraP2 26.3.1", "known_error": "In our tests on 28 metals, its plasma frequencies missed the measured ones by 13% in the median and were mostly too high, most of all in the magnets Fe and FeSn, at 1.7 and 2.6 times the measured."}, "notes": ["BoltzTraP2 interpolated the bands from 4928 irreducible k-points. The sums over the Fermi surface are at 300 K, without spin–orbit coupling. The plasma frequency is Drude's, unscreened. All electrons are taken to have one mean free path λ, which isn't calculated. Correlations that make electrons heavier are left out.", "The remaining notes are on the crystal's structure and ground state.", "r²SCAN puts the magnetic metals Cr, Fe and Co too low in energy beside many of their compounds, so one that has been made can seem unstable, most of all where that element is among its competing phases."], "structure": {"cell": {"a": 4.178, "b": 13.081, "c": 13.457}, "sites": [["La", "4a", 0, 0, 0], ["La", "4c", 0, 0.4447, 0.25], ["La", "8f", 0, 0.272, 0.6099], ["Co", "8f", 0, 0.3735, 0.0661], ["Cu", "4c", 0, 0.119, 0.25]], "relaxed_in": "r²SCAN", "starting_structure": "a calculated one from the Alexandria database"}, "values": {"plasma_frequency_eV": 2.56, "rms_fermi_velocity_1e5_m_per_s": 2.82, "resistivity_times_mean_free_path_1e-16_ohm_m2": 22.9, "lowest_plasma_frequency_eV": 2.29, "highest_plasma_frequency_eV": 2.94, "resistivity_times_mean_free_path_along_best_axis_1e-16_ohm_m2": 18.6, "resistivity_times_mean_free_path_along_worst_axis_1e-16_ohm_m2": 26.8}, "ground_state": {"method": "r²SCAN", "program": "dft", "energy_above_hull_meV_per_atom": 138, "magnetic_order": "none"}, "notes_on_the_results": {"notes": ["The plasma frequency is 2.94 eV along a, 2.40 along b and 2.29 along c, with a root mean square of 2.56. On their own k-mesh, these sums have 0.82 states per eV and atom at the Fermi level.", "The resistivity times λ is 18.6 × 10⁻¹⁶ Ω m² along a, 24.9 along b and 26.8 along c, with a harmonic mean of 22.9."]}, "run_times": {"this_property": ["r²SCAN single point with band energies, 18 runs (14 atoms, 180 k-points): from 23 s (bands at 258 k-points) to 2.1 min (bands at 822 k-points) on 16 vCPUs, summing to 22 min.", "BoltzTraP2, band interpolation and Boltzmann transport, 5 runs (14 atoms, 9 bands): from 4 s (50 irreducible k-points) to 25 s (1,776 irreducible k-points) on 4 vCPUs (Intel Xeon), summing to 45 s.", "BoltzTraP2, band interpolation and Boltzmann transport (14 atoms, 9 bands, 4,928 irreducible k-points): 93 s on 32 vCPUs (AMD EPYC).", "Together these used 6.8 vCPU-hours."]}}